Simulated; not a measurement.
{"formula": "InAlN2", "space_group": "Pna2_1", "property": "point defect", "of": {"defect": "Mn on In's site"}, "method": {"name": "r²SCAN supercell at one k-point, searched from several starting structures in PBEsol, relaxed in VASP, given its energies by single points in our DFT code, corrected for its size, and set against HSE06's band edges", "program": "VASP 6.6.1 for the supercells' structures, with our DFT code for their energies, our DFT code for the band edges and the permittivity, and pydefect 0.10.1 for the correction", "known_error": "Twenty-nine levels of Ti to Cu, nearly all in tetrahedral semiconductors, were 0.2 eV from measured ones on average, but both in gaps of over 3.5 eV were 0.8 too high; formation energies were 0.5 eV off for Schottky and Frenkel pairs, nearly all in halides, and a like calculation of neutral oxygen vacancies was 0.8 eV off. All those tests but the oxygen vacancies' had VASP's energies for the supercells, and not our DFT code's. The cells weren't relaxed again in our DFT code, which would usually change the energies only slightly. A capture's relaxation and emission peak are more sensitive to that."}, "notes": ["Charges from +4 to −2 were calculated, in a supercell of 64 atoms whose images lie 10.3 Å apart. There, at one mean-value k-point, away from Γ, VASP relaxed 37 defect structures with PBEsol, and then, with r²SCAN, the best at each charge that the defect held. A relaxation stops, often at its first step in the second functional, once it is predicted to gain under 4 meV more in the first or 8 meV in the second, and that gain is counted. One that runs out of steps may have up to 50 meV left. The size correction (after Kumagai and Oba) uses a static permittivity of 9.7 to 11.2 by axis.", "Where Mn has a partly filled d or f shell, its levels are less sure, since r²SCAN misplaces such a shell.", "The remaining notes are on the crystal's structure and ground state.", "The gap in r²SCAN is typically 20 to 30% too narrow, by our tests."], "caution": "Some of these results are doubtful; see the notes after them.", "values": {"host_band_gap_eV": 2.78, "stable_charges": [2, 1, 0, -1], "transition_levels": [{"charges": "+2/+1", "above_valence_band_eV": 1.06, "below_conduction_band_eV": 1.72}, {"charges": "+1/0", "above_valence_band_eV": 1.46, "below_conduction_band_eV": 1.32}, {"charges": "0/-1", "above_valence_band_eV": 2.06, "below_conduction_band_eV": 0.72}], "formation_energy_with_fermi_level_at_valence_band_top_eV": {"+4": -0.2, "+3": -0.88, "+2": -1.15, "+1": -0.08, "0": 1.38, "-1": 3.44}, "formation_energy_with_fermi_level_in_mid_gap_eV": 1.3, "growth_for_these_energies": {"chemical_potentials_from_elements_at_0_K_eV": {"Mn": -0.97, "In": 0.0}, "in_equilibrium_with": ["the phases into which the crystal would decompose, in its place", "elemental In", "solid AlN from the Materials Project", "solid MnN from the Materials Project"]}, "unpaired_electrons": {"+2": 2, "+1": 3, "0": 4, "-1": 5}, "capture_of_a_carrier": {"charge_before": 0, "captures": "hole", "zero_phonon_line_eV": 1.46, "relaxation_energy_eV": null, "mean_phonon_energy_meV": null, "huang_rhys_factor": null, "classical_barrier_to_nonradiative_capture_eV": null, "emission_peak_if_radiative_eV": null, "emission_width_at_300_K_eV": null}}, "structure": {"cell": {"a": 5.714, "b": 6.646, "c": 5.359}, "sites": [["In", "4a", 0.0908, 0.1235, 0], ["Al", "4a", 0.0761, 0.6256, 0.0028], ["N", "4a", 0.0596, 0.6032, 0.3545], ["N", "4a", 0.1042, 0.147, 0.4061]], "relaxed_in": "r²SCAN", "starting_structure": "a calculated one from the Materials Project"}, "ground_state": {"method": "r²SCAN", "program": "our DFT code", "energy_above_hull_meV_per_atom": 14, "magnetic_order": "none"}, "notes_on_the_results": {"notes": ["Aligned by the mean electrostatic potential, HSE06's valence-band top lies 0.59 eV below r²SCAN's, and its conduction-band bottom 0.12 eV above r²SCAN's, whose gap is 2.07 eV with the supercell's settings. Unless it is said below, a deep level stays put while those edges move, so its depth changes by that edge's shift.", "The formation energies and levels are from single points in our DFT code with r²SCAN, at the same k-point, on the structures that VASP relaxed: the perfect cell's and the defect's at charges of +4, +3, +2, +1, 0 and −1. The elements' energies are our DFT code's too, as the chemical potentials are. The structures, the spins, the orbitals that decide which states count and the relaxation that follows a capture are VASP's. So are r²SCAN's own gap and band edges above. Any other structure's energy is VASP's, plus the two codes' difference at the nearest of those charges.", "At a charge of +2, with two unpaired electrons and 89% of the atoms' spin on one Mn, it has 4 N at 1.83 to 1.86 Å, where In had 4 N at 2.15 to 2.18 Å. At a charge of +1, with three unpaired electrons and 92% of the atoms' spin on one Mn, it has 4 N at 1.90 to 1.96 Å, where In had 4 N at 2.15 to 2.18 Å. At a charge of 0, with four unpaired electrons and 96% of the atoms' spin on one Mn, it has 4 N at 1.99 to 2.06 Å, where In had 4 N at 2.15 to 2.18 Å. At a charge of −1, with five unpaired electrons and 95% of the atoms' spin on one Mn, it has 4 N at 2.12 to 2.16 Å, where In had 4 N at 2.15 to 2.18 Å.", "By these energies the crystal can't form from N₂ at 1000 K and 1 bar (−1.03 eV for N), so, of the growths that its competing phases allow, the one that needs the least of that gas is taken, whether or not it is the best. These energies put the crystal 14 meV per atom above its competing phases of other formulas, which is within the functional's error, so it is taken as level with them, which narrows the chemical potentials' range or fixes them.", "At a charge of 0 the defect can capture a hole from the valence-band top, which frees 1.46 eV. The energy that the atoms then give to phonons is too sensitive to the small forces that were left on the initial structure, so it isn't given, and nor is what follows from it. Any error in HSE06's gap passes into these energies. Transitions within Mn's own d or f shells weren't calculated.", "With the Fermi level less than 0.57 eV above the valence-band top its energy is below zero, so it would form until it had pushed the Fermi level back.", "The size correction reaches 2.2 eV, so the energy at a charge of +4 is less sure. Only the nearest neighbours are listed, so longer bonds may be left out. HSE06 often makes so wide a gap too narrow, by a few tenths of an eV or, in the widest, by over 2 eV, so levels may lie further from one edge or both than is given, and one just inside the true gap may be missed. The edges' error also passes into the formation energies of charged states, and of those with a shallow or localised carrier."]}, "run_times": {"this_property": ["Our DFT code, r²SCAN single point, 8 runs: from 12 s (16 atoms, 48 k-points) to 64 s (64 atoms, 1 k-point, spin-polarised, charged cell) on 4 vCPUs (Intel Xeon), summing to 5.4 min.", "Our DFT code, HSE06 single point with band energies (16 atoms, 54 k-points, bands at 2 k-points): 54 s on 16 vCPUs (AMD EPYC).", "Our DFT code, r²SCAN single point with band energies (16 atoms, 108 k-points, bands at 4 k-points): 10 s on 4 vCPUs (AMD EPYC 9R45).", "Our DFT code, r²SCAN DFPT Γ-point phonons, permittivity and Born charges with their ground state (16 atoms, 72 k-points, further k-points of its own for the field's response): 5 s on one H100 GPU.", "pydefect, finite-size charge corrections, 38 runs: 1 to 2 s each on 4 vCPUs (AMD EPYC), summing to 72 s.", "Its runs, timed or not, include those on the perfect crystal, and any on an element, but not those behind its hull of competing phases."]}}